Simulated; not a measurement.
{"formula": "YMgAlS4", "space_group": "Imma", "property": "infrared spectrum", "method": {"name": "r²SCAN, from the harmonic vibrations at Γ and the Born charges", "program": "dft", "known_error": "In our tests of r²SCAN on 200 measured infrared and Raman lines of 41 crystals, half of the frequencies were within 1.6% and nine in ten within 7%, soft ones worst, but no intensity was compared with a measurement."}, "notes": ["By symmetry, the optical modes are 5Ag + 2B1g + 4B2g + 4B3g, seen in Raman spectra alone; 8B1u + 6B2u + 6B3u, seen in infrared spectra alone; and 4Au, seen in neither.", "Only a few kinds of bond are examined in naming a mode's motion, so it may also stretch others.", "The lines are at their harmonic, transverse frequencies. Stability away from Γ wasn't calculated. Intensities are areas, averaged over directions and for a mole of the formula as it's written. A relative one has the largest as 100, and is null where symmetry forbids the line. Brackets give the direction of the field that is absorbed. Only the main shares of the kinetic energy are given.", "The remaining notes are on the crystal's structure and ground state.", "The gap in r²SCAN is typically 20 to 30% too narrow, by our tests."], "caution": "Some of these results are doubtful; see the notes after them.", "structure": {"cell": {"a": 7.511, "b": 7.547, "c": 10.607}, "sites": [["Y", "4a", 0, 0, 0], ["Mg", "4c", 0.25, 0.25, 0.25], ["Al", "4e", 0, 0.25, 0.6297], ["S", "8h", 0, 0.0063, 0.2549], ["S", "8i", 0.2427, 0.25, 0.4975]], "relaxed_in": "r²SCAN", "starting_structure": "a calculated one from the Alexandria database"}, "values": {"infrared_active_lines": 20, "strongest_line_cm-1": 367, "its_intensity_km_per_mol": 875, "total_intensity_km_per_mol": 4280, "highest_polar_longitudinal_frequency_cm-1": 457, "lines": [{"frequency_cm-1": 72, "symmetry": "B2u (∥ b)", "relative_intensity": 0, "raman_active": false, "kinetic_energy": "Y 67%, S 22%"}, {"frequency_cm-1": 72, "symmetry": "Au", "relative_intensity": null, "raman_active": false, "kinetic_energy": "Y 68%, S 24%"}, {"frequency_cm-1": 90, "symmetry": "B3u (∥ a)", "relative_intensity": 0, "raman_active": false, "kinetic_energy": "Mg 41%, S 37%, Y 22%"}, {"frequency_cm-1": 115, "symmetry": "B2u (∥ b)", "relative_intensity": 0, "raman_active": false, "kinetic_energy": "Y 47%, S 30%, Al 17%"}, {"frequency_cm-1": 128, "symmetry": "B1u (∥ c)", "relative_intensity": 0, "raman_active": false, "kinetic_energy": "Mg 35%, Y 34%, S 25%"}, {"frequency_cm-1": 141, "symmetry": "Au", "relative_intensity": null, "raman_active": false, "kinetic_energy": "Mg 62%, S 26%"}, {"frequency_cm-1": 144, "symmetry": "B3g", "relative_intensity": null, "raman_active": true, "kinetic_energy": "S 78%, Al 22%", "motion": "shifts AlS₄ groups"}, {"frequency_cm-1": 144, "symmetry": "B1u (∥ c)", "relative_intensity": 2, "raman_active": false, "kinetic_energy": "Y 48%, S 33%"}, {"frequency_cm-1": 144, "symmetry": "B3u (∥ a)", "relative_intensity": 6, "raman_active": false, "kinetic_energy": "S 59%, Mg 20%, Al 16%", "motion": "bends AlS₄ groups"}, {"frequency_cm-1": 145, "symmetry": "Ag", "relative_intensity": null, "raman_active": true, "kinetic_energy": "S 84%, Al 16%", "motion": "bends AlS₄ groups"}, {"frequency_cm-1": 149, "symmetry": "B2g", "relative_intensity": null, "raman_active": true, "kinetic_energy": "S 90%", "motion": "turns AlS₄ groups"}, {"frequency_cm-1": 162, "symmetry": "B1g", "relative_intensity": null, "raman_active": true, "kinetic_energy": "S 100%"}, {"frequency_cm-1": 213, "symmetry": "B1g", "relative_intensity": null, "raman_active": true, "kinetic_energy": "S 100%", "motion": "stretches Y–S"}, {"frequency_cm-1": 217, "symmetry": "B2u (∥ b)", "relative_intensity": 91, "raman_active": false, "kinetic_energy": "S 57%, Mg 22%, Y 20%", "motion": "stretches Y–S"}, {"frequency_cm-1": 218, "symmetry": "B1u (∥ c)", "relative_intensity": 56, "raman_active": false, "kinetic_energy": "S 48%, Y 32%, Mg 20%", "motion": "stretches Mg–S and Y–S"}, {"frequency_cm-1": 219, "symmetry": "B2g", "relative_intensity": null, "raman_active": true, "kinetic_energy": "S 77%, Al 23%", "motion": "shifts AlS₄ groups"}, {"frequency_cm-1": 219, "symmetry": "Ag", "relative_intensity": null, "raman_active": true, "kinetic_energy": "S 84%, Al 16%", "motion": "bends AlS₄ groups"}, {"frequency_cm-1": 220, "symmetry": "B3g", "relative_intensity": null, "raman_active": true, "kinetic_energy": "S 94%", "motion": "turns AlS₄ groups"}, {"frequency_cm-1": 228, "symmetry": "Au", "relative_intensity": null, "raman_active": false, "kinetic_energy": "S 67%, Mg 27%", "motion": "turns AlS₄ groups"}, {"frequency_cm-1": 229, "symmetry": "B3u (∥ a)", "relative_intensity": 11, "raman_active": false, "kinetic_energy": "S 52%, Mg 48%", "motion": "stretches Mg–S"}, {"frequency_cm-1": 230, "symmetry": "B2u (∥ b)", "relative_intensity": 0, "raman_active": false, "kinetic_energy": "S 68%, Mg 21%", "motion": "turns AlS₄ groups"}, {"frequency_cm-1": 245, "symmetry": "B3u (∥ a)", "relative_intensity": 38, "raman_active": false, "kinetic_energy": "Mg 46%, S 35%", "motion": "stretches Mg–S"}, {"frequency_cm-1": 256, "symmetry": "B2g", "relative_intensity": null, "raman_active": true, "kinetic_energy": "S 88%", "motion": "bends AlS₄ groups"}, {"frequency_cm-1": 259, "symmetry": "B1u (∥ c)", "relative_intensity": 0, "raman_active": false, "kinetic_energy": "S 66%, Mg 29%", "motion": "bends AlS₄ groups"}, {"frequency_cm-1": 266, "symmetry": "Au", "relative_intensity": null, "raman_active": false, "kinetic_energy": "S 83%", "motion": "bends AlS₄ groups"}, {"frequency_cm-1": 270, "symmetry": "Ag", "relative_intensity": null, "raman_active": true, "kinetic_energy": "S 91%", "motion": "bends AlS₄ groups"}, {"frequency_cm-1": 288, "symmetry": "B1u (∥ c)", "relative_intensity": 19, "raman_active": false, "kinetic_energy": "Mg 49%, S 24%, Y 24%"}, {"frequency_cm-1": 288, "symmetry": "B3g", "relative_intensity": null, "raman_active": true, "kinetic_energy": "S 90%", "motion": "bends AlS₄ groups"}, {"frequency_cm-1": 297, "symmetry": "B2u (∥ b)", "relative_intensity": 15, "raman_active": false, "kinetic_energy": "S 48%, Mg 28%, Y 21%", "motion": "stretches Y–S and Mg–S"}, {"frequency_cm-1": 305, "symmetry": "B3u (∥ a)", "relative_intensity": 8, "raman_active": false, "kinetic_energy": "S 38%, Mg 32%, Y 25%", "motion": "stretches Y–S and Mg–S"}, {"frequency_cm-1": 306, "symmetry": "B1u (∥ c)", "relative_intensity": 10, "raman_active": false, "kinetic_energy": "Mg 44%, S 39%, Y 16%", "motion": "stretches Mg–S and Y–S"}, {"frequency_cm-1": 365, "symmetry": "B1u (∥ c)", "relative_intensity": 24, "raman_active": false, "kinetic_energy": "S 73%, Al 19%", "motion": "stretches Al–S"}, {"frequency_cm-1": 367, "symmetry": "B3u (∥ a)", "relative_intensity": 100, "raman_active": false, "kinetic_energy": "Al 63%, S 32%", "motion": "stretches Al–S antisymmetrically"}, {"frequency_cm-1": 370, "symmetry": "Ag", "relative_intensity": null, "raman_active": true, "kinetic_energy": "S 74%, Al 26%", "motion": "stretches Al–S"}, {"frequency_cm-1": 376, "symmetry": "B1u (∥ c)", "relative_intensity": 51, "raman_active": false, "kinetic_energy": "Al 48%, S 44%", "motion": "stretches Al–S antisymmetrically"}, {"frequency_cm-1": 378, "symmetry": "B2g", "relative_intensity": null, "raman_active": true, "kinetic_energy": "Al 56%, S 44%", "motion": "stretches Al–S antisymmetrically"}, {"frequency_cm-1": 388, "symmetry": "B2u (∥ b)", "relative_intensity": 56, "raman_active": false, "kinetic_energy": "Al 69%, S 27%", "motion": "stretches Al–S antisymmetrically"}, {"frequency_cm-1": 390, "symmetry": "Ag", "relative_intensity": null, "raman_active": true, "kinetic_energy": "S 67%, Al 33%", "motion": "stretches Al–S"}, {"frequency_cm-1": 392, "symmetry": "B3g", "relative_intensity": null, "raman_active": true, "kinetic_energy": "Al 62%, S 38%", "motion": "stretches Al–S antisymmetrically"}]}, "ground_state": {"method": "r²SCAN", "program": "dft", "energy_above_hull_meV_per_atom": 63, "magnetic_order": "none"}, "notes_on_the_results": {"notes": ["The second strongest line, at 217 cm⁻¹, is 91% as strong as the strongest, so a small error could make them change places.", "The Born charges, as means over directions and each element's atoms, are 3.75 for Y, 2.29 for Mg, 3.14 for Al and −2.30 for S. A line's dipole needn't follow from the mean Born charges, since their principal values run from −3.32 to −1.59 for S."]}, "run_times": {"this_property": ["r²SCAN DFPT Γ-point phonons, permittivity and Born charges with their ground state (14 atoms, 48 k-points, further k-points of its own for the field's response): 56 s on 16 vCPUs (Intel Xeon)."]}}